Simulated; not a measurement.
{"formula": "Pd16Se7", "space_group": "I-43m", "property": "optical response and colour of a metal", "method": {"name": "r²SCAN", "program": "dft", "known_error": "In our tests on 21 metals, its reflectance near 633 nm missed the measured one by 4 percentage points in the median, but by 19 to 28 in copper, TiN and AuAl₂, and in an earlier test by 38 in VN."}, "notes": ["The spectrum is that of independent particles, without local fields or spin–orbit coupling. The free electrons' damping isn't calculated, but taken as 0.1 eV. The transitions between bands are smeared by 0.1 eV, and their lifetimes, which would smooth peaks and dips, are left out.", "A reflectance is a flat surface's at normal incidence, and the colour is that of its mirror reflection in daylight. They and ε are means over polarisations. The film is free-standing and has that mean ε, and the sunlight is AM1.5G. The sphere is far smaller than the wavelength, and a value for a range is a mean over photon energy. The dip is the lowest clear local minimum from 390 to 750 nm, and its place is only rough.", "The lowest plasmon is taken as the first energy at which ε₁ rises through zero with an ε₂ under 2, or under 5 if that zero is sharp. The strongest peak of energy loss can lie far higher. Over 8 eV ε₁ often grazes zero, so the plasmon can be many eV wide, and another zero could have counted. Its energy hasn't been tested against measurement."], "structure": {"cell": {"a": 9.256}, "sites": [["Pd", "8c", 0.1246, 0.1246, 0.1246], ["Pd", "24g", 0.1726, 0.1726, 0.4208], ["Se", "6b", 0, 0.5, 0.5], ["Se", "8c", 0.3504, 0.3504, 0.3504]], "relaxed_in": "r²SCAN", "starting_structure": "a guess, made by putting other elements into another crystal's structure, and relaxing or resizing it with learned potentials"}, "values": {"unscreened_plasma_energy_of_free_electrons_eV": 2.01, "lowest_plasmon_eV": 15.73, "interband_onset_eV": null, "reflectance_percent": {"450 nm": 40, "550 nm": 46, "633 nm": 50, "650 nm": 51}, "permittivity_at_633_nm": {"ε1": -1.5, "ε2": 14}, "dip_in_reflectance": {"wavelength_nm": 430, "reflectance_percent": 38}, "interband_ε2": {"0.5 eV": 37, "0.75 eV": 36, "1 eV": 42, "1.25 eV": 36, "1.5 eV": 24, "2 eV": 14, "3 eV": 11, "5 eV": 7.0}, "plasmonic_quality_−ε1/ε2_at_633_nm": 0.1, "colour_CIELAB": {"L*": 73, "a*": 2, "b*": 7, "C*": 7}, "sunlight_absorbed_by_an_opaque_piece_percent": 46, "daylight_through_a_10_nm_film_percent": 35, "absorption_of_a_small_sphere_in_water_um2_per_um3": {"400 to 700 nm": 19, "700 to 1350 nm": 5.4}, "mean_interband_ε2_from_800_to_2500_nm": 35}, "ground_state": {"method": "r²SCAN", "program": "dft", "energy_above_hull_meV_per_atom": 22, "magnetic_order": "none"}, "notes_on_the_results": {"notes": ["The mean ε₁ first rises through zero at 0.51 eV, but with an ε₂ of 39 that is too damped to count as a plasmon. The lowest zero that is sharp, or has little loss, is the plasmon at 15.73 eV.", "The mean ε₂ of the transitions between bands is already over 1 at 0.3 eV, the lowest energy that is looked at, so no onset is given. A clear window, in which it stays under 1 just above the plasmon, is looked for only where the plasmon lies under 5 eV.", "The absorption of a small sphere of it in water has no strong, clear peak between 0.5 and 5 eV, but rises to 66 μm² per μm³ by 5 eV. The sphere's plasmon needs ε₁ near −3.5 and a small ε₂."]}, "run_times": {"this_property": ["r²SCAN single point with independent-particle optics (23 atoms, 6×6×6 k-mesh, 398 bands, k·p interpolation between the k-points): 5.0 min on 4 vCPUs (AMD EPYC)."]}}